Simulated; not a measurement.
{"formula": "Li4Zn(NH2)6", "space_group": "C222_1", "property": "electronic permittivity and Born charges", "method": {"name": "HSE06 perturbation theory, with the ions held, on the structure from r²SCAN", "program": "dft", "known_error": "In our tests of HSE06 on 19 crystals without moments, the electronic permittivity was typically 2% from the measured one, and at worst 35% too low, but no tested crystal was molecular or hydrogen-bonded."}, "notes": ["The indices and the reflectance, at normal incidence, hold well below the gap and above the vibrations, and the polarisability is by Clausius and Mossotti's relation. A single permittivity is a mean over directions, and the single index and the reflectance follow from the mean electronic permittivity. The principal indices are listed lowest first, and the birefringence is their spread.", "Tensors have x along a and y in the plane of a and b, and a Born tensor is that of the atom at its site's listed position, with a row for each direction of the field. An element's sites are numbered in the structure's order.", "The structure's stability wasn't tested in HSE06.", "The remaining notes are on the crystal's structure and ground state.", "The gap in r²SCAN is typically 20 to 30% too narrow, by our tests."], "caution": "Some of these results are doubtful; see the notes after them.", "values": {"electronic_permittivity": 2.61, "refractive_index": 1.62, "principal_refractive_indices": [1.596, 1.597, 1.652], "birefringence": 0.057, "reflectance_below_the_gap": 0.055, "electronic_polarisability_Å3_per_formula_unit": 15.6, "electronic_permittivity_tensor": [[2.55, 0, 0], [0, 2.73, 0], [0, 0, 2.55]], "born_charges_e": [{"site": "Li1", "mean": 0.92, "tensor": [[0.84, 0, 0], [0, 0.99, 0.07], [0, 0.06, 0.94]]}, {"site": "Li2", "mean": 0.92, "tensor": [[0.91, 0, 0], [0, 1.0, 0], [-0.02, 0, 0.84]]}, {"site": "Li3", "mean": 0.94, "tensor": [[0.96, 0, -0.01], [0, 0.99, 0], [-0.04, 0, 0.88]]}, {"site": "Li4", "mean": 0.97, "tensor": [[0.87, 0, -0.02], [0, 1.1, 0], [-0.04, 0, 0.93]]}, {"site": "Zn", "mean": 1.67, "tensor": [[1.7, 0, 0.01], [0, 1.61, 0], [0, 0, 1.71]]}, {"site": "N1", "mean": -1.24, "tensor": [[-1.01, 0.01, -0.09], [0.07, -1.52, 0.27], [-0.1, 0.3, -1.2]]}, {"site": "N2", "mean": -1.22, "tensor": [[-1.14, -0.16, 0.1], [-0.19, -1.4, 0.2], [0.1, 0.19, -1.12]]}, {"site": "N3", "mean": -1.23, "tensor": [[-1.21, -0.31, 0.1], [-0.24, -1.45, 0.13], [0.14, 0.11, -1.03]]}, {"site": "H1", "mean": 0.17, "tensor": [[0.11, 0.09, -0.12], [0.09, 0.22, 0.04], [-0.08, 0.02, 0.19]]}, {"site": "H2", "mean": 0.17, "tensor": [[0.05, 0.08, 0.1], [0.13, 0.26, -0.01], [0.09, 0.01, 0.22]]}, {"site": "H3", "mean": 0.14, "tensor": [[-0.1, 0.03, 0.01], [0.03, 0.3, 0.04], [-0.05, 0.04, 0.21]]}, {"site": "H4", "mean": 0.15, "tensor": [[0.23, 0.04, -0.05], [0.02, 0.29, 0.01], [-0.02, -0.01, -0.06]]}, {"site": "H5", "mean": 0.19, "tensor": [[0.2, 0.02, -0.05], [-0.03, 0.26, -0.06], [-0.1, -0.07, 0.11]]}, {"site": "H6", "mean": 0.15, "tensor": [[0.23, 0.02, -0.03], [0, 0.18, -0.14], [-0.08, -0.11, 0.04]]}]}, "structure": {"cell": {"a": 4.896, "b": 15.46, "c": 9.91}, "sites": [["Li", "4a", 0.0034, 0, 0], ["Li", "4b", 0, 0.3418, 0.25], ["Li", "4b", 0, 0.8409, 0.25], ["Li", "4b", 0, 0.9978, 0.25], ["Zn", "4b", 0, 0.1699, 0.25], ["N", "8c", 0.2028, 0.0867, 0.3738], ["N", "8c", 0.2387, 0.0812, 0.8683], ["N", "8c", 0.2492, 0.2529, 0.148], ["H", "8c", 0.0745, 0.2814, 0.6365], ["H", "8c", 0.0862, 0.4533, 0.3835], ["H", "8c", 0.0981, 0.4205, 0.8466], ["H", "8c", 0.1783, 0.2584, 0.0518], ["H", "8c", 0.2181, 0.1185, 0.4636], ["H", "8c", 0.2323, 0.1198, 0.9519]], "relaxed_in": "r²SCAN", "starting_structure": "a calculated one from the Materials Project"}, "ground_state": {"method": "r²SCAN", "program": "dft", "energy_above_hull_meV_per_atom": 0, "magnetic_order": "none"}, "notes_on_the_results": {"notes": ["Those differ slightly, which adds to the error of any difference between the runs, and can by itself fail a check.", "The field's k-mesh was a little too coarse. So HSE06's response is corrected by two thirds of the change that r²SCAN shows from that mesh to a converged one, since HSE06's electronic permittivity changed by about that share in our tests. Uncorrected, the mean electronic permittivity is 2.59."]}, "run_times": {"this_property": ["HSE06 single point (46 atoms, 6 k-points): 15 s on 16 vCPUs (Intel Xeon).", "HSE06 DFPT permittivity and Born charges with their ground state (46 atoms, 6 k-points): 7.2 min on 16 vCPUs (AMD EPYC).", "r²SCAN DFPT permittivity and Born charges with their ground state (46 atoms, 6 k-points): 34 s on 16 vCPUs (AMD EPYC).", "r²SCAN DFPT permittivity and Born charges with their ground state (46 atoms, 45 k-points, further k-points of its own for the field's response): 20 s on 16 vCPUs (AMD EPYC).", "Together these used 2.2 vCPU-hours."]}}